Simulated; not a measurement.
{"formula": "Tl3Mn2PuSe6", "space_group": "C2/m", "property": "electric field gradients and quadrupole couplings", "method": {"name": "r²SCAN+rVV10", "program": "dft", "known_error": "In our tests on 74 crystals, none a known magnet or with a U, 83 quadrupole couplings lay typically 10% from the measured ones, but small ones can be far off, and in four salts with nearly degenerate d orbitals Fe's Mössbauer splittings were mostly 1.6 to 3 times too large."}, "notes": ["The gradients are for atoms at rest. Vzz is the tensor's principal value of largest size. A coupling is the size of eQVzz/h, for the isotope's tabulated quadrupole moment Q (Stone, IAEA, INDC(NDS)-0833, 2021). A site's number counts its element's sites in the structure's order.", "Spin–orbit coupling is left out, which can move the gradients at and beside Tl and Pu. In our tests it moved some heavy elements' by next to nothing, and Bi's in Bi₂Se₃ by over half.", "At Tl1, Tl2, Se1 and Se2, a coarser mesh of k-points may change the gradient by up to a quarter, or by 0.04 × 10²¹ V/m² where it is small.", "We haven't compared a gradient at Tl1 and Tl2 with measurement, so the known error doesn't cover it.", "The gradients are those of the magnetic state, whose order, uneven filling of the orbitals or slight distortion can give a site a gradient or an asymmetry that the structure's symmetry forbids. Where it makes a site's atoms differ, the largest is given. An NQR line leaves out the hyperfine field of that order, which would split it.", "The remaining notes are on the crystal's structure and ground state.", "A partly filled 5f shell has several states in r²SCAN, and a calculation can end in one that is up to 0.1 eV per atom above the lowest, with another gap and another ranking of the magnetic orders.", "r²SCAN puts the filled 5f levels of plutonium too high and the empty ones too low, which can close a gap, and then makes its magnetic order unreliable.", "Without a U, r²SCAN+rVV10 can turn an insulating sulfide or selenide with moments into a metal, as r²SCAN did GaV₄S₈ in our tests, though most such metals had no gap in HSE06 either.", "r²SCAN+rVV10 can give a metal moments that are too large, or that the real one lacks, and can choose the wrong order."], "caution": "Some of these results are doubtful; see the notes after them.", "structure": {"cell": {"a": 6.93, "b": 11.606, "c": 7.955, "beta": 106.62}, "sites": [["Tl", "2a", 0, 0, 0], ["Tl", "4g", 0, 0.3415, 0], ["Mn", "4h", 0, 0.1695, 0.5], ["Pu", "2d", 0, 0.5, 0.5], ["Se", "4i", 0.2067, 0, 0.6879], ["Se", "8j", 0.239, 0.3236, 0.7006]], "relaxed_in": "r²SCAN+rVV10", "starting_structure": "a calculated one from the Alexandria database"}, "values": {"sites": {"Tl1": {"Vzz_1e21_V_per_m2": -8.7, "asymmetry": 0.05}, "Tl2": {"Vzz_1e21_V_per_m2": -7.79, "asymmetry": 0.14}, "Mn": {"Vzz_1e21_V_per_m2": 0.56, "asymmetry": 0.13, "Vzz_axis": "towards a neighbouring Se", "isotope": "55Mn", "quadrupole_coupling_size_MHz": 4.49, "highest_NQR_line_MHz": 1.34}, "Pu": {"Vzz_1e21_V_per_m2": null}, "Se1": {"Vzz_1e21_V_per_m2": -10.2, "asymmetry": 0.54}, "Se2": {"Vzz_1e21_V_per_m2": -9.52, "asymmetry": 0.53}}}, "ground_state": {"method": "r²SCAN+rVV10", "program": "dft", "energy_above_hull_meV_per_atom": 19, "magnetic_order": "ferromagnetic"}, "notes_on_the_results": {"notes": ["In 10²¹ V/m², Vzz comes out as −19.1 (asymmetry 0.37) at Pu. That isn't given as a value, since the f shell may be partly filled, and this calculation can't be relied on for which of its orbitals are filled.", "At Mn, a coarser mesh of k-points changes the gradient by 6%.", "By Löwdin's projections, Mn's d orbitals hold 5.34 electrons, and dxy + dx²−y² − (dxz + dyz)/2 − dz² is −0.02, with z along the axis of Vzz. These counts move charge from anions to cations, so they compare only between sites with like neighbours, and to about 0.03 electron. A positive imbalance makes Vzz more positive, but uneven p orbitals, which aren't counted, often outweigh it.", "The remaining notes are on the crystal's structure and ground state.", "The ground state's moments on plutonium are the spins alone, without the orbital moments that spin–orbit coupling brings. The real moments on plutonium, and their order, may be quite different, or they may vanish."]}, "run_times": {"this_property": ["r²SCAN+rVV10 single point with electric field gradients, 2 runs (12 atoms, spin-polarised): 1.7 min (336 k-points) and 6.2 min (648 k-points) on 16 vCPUs.", "r²SCAN+rVV10 single point (12 atoms, 336 k-points, spin-polarised): 6.7 min on 16 vCPUs (Intel Xeon).", "Together these used 3.9 vCPU-hours."]}}